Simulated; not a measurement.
{"formula": "CrN", "space_group": "Fm-3m", "property": "the electronic and static permittivities, Born charges and optical vibrations at Γ", "method": {"name": "the dielectric response, starting from the crystal as relaxed in r²SCAN+rVV10", "program": "our DFT code", "run_in": "PBEsol+U", "as_run": ["Perturbation theory here doesn't take r²SCAN+rVV10 with spin, so the crystal was relaxed again in PBEsol+U, with a U of 2.8 eV on Cr. Its cell is then 0.8% larger, and its gap on the k-mesh is 0.32 eV."], "in_general": "Perturbation theory gives the electronic permittivity and Born charges, without dispersion corrections. Where it can't take the ground state's functional, the crystal is relaxed in another. Harmonic vibrations give the ions' part. Against measurements, r²SCAN's electronic permittivity was typically 5% off (HSE06's 2%), at worst 31% high or 66% low, and the top frequency 3%. Across 120 crystals, r²SCAN's static permittivity was typically 4% off below 20, and 21% above. Our DFT code gives the electrons' response and force constants. A repeat uses VASP. Our own scripts take slopes where VASP gives only forces or Berry phases, impose symmetry and sum rules, find the modes, and apply Gonze and Lee's formulas.", "caveats": ["In our tests on other crystals, without a U, PBEsol's electronic permittivity was typically 10% above measurement, and more at narrow gaps."]}, "notes": ["Our DFT code calculated the response to a field and the vibrations at Γ by perturbation theory in PBEsol+U, for the relaxed crystal, in its magnetic order and averaged over that order's domains."], "structure": {"cell": {"a": 4.132}, "sites": [["Cr", "4a", 0, 0, 0], ["N", "4b", 0.5, 0.5, 0.5]], "relaxed_in": "r²SCAN+rVV10", "starting_structure": "a measured one from the Crystallography Open Database"}, "values": {"electronic_permittivity": 20.28, "static_permittivity": 51.8, "refractive_index": 4.503, "birefringence": 0, "lowest_optical_vibration_at_Γ_in_cm⁻¹": 396, "highest_vibration_at_Γ_without_the_longitudinal_shift_in_cm⁻¹": 396, "highest_vibration_at_Γ_with_the_longitudinal_shift_in_cm⁻¹": 634}, "notes_on_the_results": {"notes": ["Perturbation theory here doesn't take r²SCAN+rVV10 with spin, so the crystal was relaxed again in PBEsol+U, with a U of 2.8 eV on Cr. Its cell is then 0.8% larger, and its gap on the k-mesh is 0.32 eV. In our tests on other crystals, without a U, PBEsol's electronic permittivity was typically 10% above measurement, and more at narrow gaps.", "Electronic permittivity ε∞, with the ions held: 20.28. Well below the gap and above the vibrations, the mean gives a refractive index of 4.503.", "Born charges in e, as means over directions: Cr +4.45, N −4.45.", "Static permittivity, with the ions free and the cell held: 51.8. The ions' part comes from the vibration at 396 cm⁻¹, whose kinetic energy is 79% N and 21% Cr.", "Optical vibrations at Γ, without the longitudinal shift, in cm⁻¹: 396* (×3). Those marked * are infrared-active. With the field that a long polar wave brings, the highest frequency in any direction is 634 cm⁻¹."]}, "run_times": {"this_calculation": ["Our DFT code, PBEsol+U single point, 14 runs (8 atoms, spin-polarised): from 2 s (80 k-points, light settings) to 13 s (640 k-points) on 4 vCPUs (AMD EPYC), summing to 81 s.", "Our DFT code, PBEsol+U search for the lowest filling of the orbitals, 2 runs (8 atoms, 32 k-points, spin-polarised, light settings): 1 to 2 s each on 4 vCPUs (AMD EPYC).", "Our DFT code, PBEsol+U relaxation (8 atoms, 240 k-points, spin-polarised, 8 steps): 55 s on 4 vCPUs (AMD EPYC).", "Our DFT code, PBEsol+U single point with band energies (8 atoms, 540 k-points, bands at 301 k-points, spin-polarised): 6 s on 16 vCPUs (AMD EPYC).", "Our DFT code, PBEsol+U single point with band energies, 3 runs (8 atoms, 540 k-points, spin-polarised): from 10 s (bands at 28 k-points) to 11 s (bands at 10 k-points) on 4 vCPUs (AMD EPYC), summing to 31 s.", "Our DFT code, PBEsol+U DFPT Γ-point phonons, permittivity and Born charges with their ground state (8 atoms, 540 k-points, 6,048-point k-mesh for the field's response in a reduced basis, spin-polarised): 6.7 min on 32 vCPUs (AMD EPYC).", "Together these used 3.8 vCPU-hours."]}}